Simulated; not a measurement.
{"formula": "Cu9Fe9S16", "space_group": "P-42m", "property": "Bader charges", "method": {"name": "r²SCAN, with Bader's analysis of the density", "program": "our DFT code", "known_error": "In our tests on over 100 crystals, our DFT code's and VASP's mean charges of an element differed by 0.01 e in the median, and by about 0.3 e at most, in perchlorates, where our DFT code's match a calculation with all the electrons."}, "notes": ["Sites are numbered by element in the order of the structure's list, and are given only where an element's atoms differ by 0.05 e or more.", "A Bader charge is not an oxidation state: in a salt it's usually smaller, and in an alloy it also counts how the atoms share the space.", "Our own script averages the atoms' charges, and gives any maximum of the density on a bond between two like atoms of a non-metal or metalloid to those atoms.", "Electrons between the atoms, as in an electride, count as an atom's unless the density has a maximum there.", "The remaining notes are on the crystal's structure and ground state.", "In square sheets of Fe in tetrahedra, r²SCAN gives moments that are too large, and often a gap. Real crystals with such sheets are mostly metals, with smaller moments or, as in FeSe and LiFeAs, no magnetic order.", "r²SCAN can give a metal moments that are too large, or that the real one lacks, and can choose the wrong order."], "caution": "The crystal's structure or ground state is in some doubt; see the notes after the results.", "values": {"mean_charges_e": {"Cu": 0.58, "Fe": 1.05, "S": -0.91}, "charges_of_unlike_sites_e": {"Cu1": 0.54, "Cu2": 0.57, "Cu3": 0.6, "Fe1": 1.0, "Fe2": 0.88, "Fe3": 0.96, "Fe4": 1.17, "Fe5": 1.06}, "mean_basin_volumes_Å3": {"Cu": 13.3, "Fe": 11.8, "S": 23.0}}, "structure": {"cell": {"a": 10.511, "c": 5.37}, "sites": [["Cu", "1a", 0, 0, 0], ["Cu", "4j", 0.2428, 0.5, 0.5], ["Cu", "4n", 0.2516, 0.2516, 0.0109], ["Fe", "1b", 0.5, 0.5, 0.5], ["Fe", "1c", 0, 0, 0.5], ["Fe", "1d", 0.5, 0.5, 0], ["Fe", "2e", 0.5, 0, 0], ["Fe", "4k", 0.2581, 0, 0.5], ["S", "4n", 0.1272, 0.1272, 0.7434], ["S", "4n", 0.3754, 0.3754, 0.7486], ["S", "8o", 0.1232, 0.3752, 0.2436]], "relaxed_in": "r²SCAN", "starting_structure": "a measured one from the Crystallography Open Database"}, "ground_state": {"method": "r²SCAN", "program": "our DFT code", "energy_above_hull_meV_per_atom": 32, "magnetic_order": "ferrimagnetic", "kind_of_order_is_decided_in_this_method": false}, "notes_on_the_results": {"notes": ["The remaining notes are on the crystal's structure and ground state.", "The magnetic order is undecided, since the lowest states are too close to rank with confidence.", "In its magnetic order, a distortion strains the crystal by up to 0.6% and shifts atoms by up to 0.03 Å, which is averaged out in the structure that is given."]}, "run_times": {"this_property": ["Our DFT code, r²SCAN single point with Bader charges (34 atoms, 160 k-points, spin-polarised): 9.5 min on 16 vCPUs (AMD EPYC)."]}}